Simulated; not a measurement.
{"formula": "Ba2Pd4AuGa3", "space_group": "P-4m2", "property": "Bader charges", "method": {"name": "r²SCAN, with Bader's analysis of the density", "program": "our DFT code", "known_error": "In our tests on over 100 crystals, our DFT code's and VASP's mean charges of an element differed by 0.01 e in the median, and by about 0.3 e at most, in perchlorates, where our DFT code's match a calculation with all the electrons."}, "notes": ["A Bader charge is not an oxidation state: in a salt it's usually smaller, and in an alloy it also counts how the atoms share the space.", "Our own script averages the atoms' charges, and gives any maximum of the density on a bond between two like atoms of a non-metal or metalloid to those atoms.", "Electrons between the atoms, as in an electride, count as an atom's unless the density has a maximum there.", "The values leave out spin–orbit coupling."], "values": {"mean_charges_e": {"Ba": 1.29, "Pd": -0.69, "Au": -0.57, "Ga": 0.24}, "mean_basin_volumes_Å3": {"Ba": 24.8, "Pd": 22.5, "Au": 23.9, "Ga": 17.3}}, "structure": {"cell": {"a": 4.542, "c": 10.446}, "sites": [["Ba", "2g", 0, 0.5, 0.2501], ["Pd", "1a", 0, 0, 0], ["Pd", "1b", 0.5, 0.5, 0], ["Pd", "2g", 0, 0.5, 0.6432], ["Au", "1c", 0.5, 0.5, 0.5], ["Ga", "1d", 0, 0, 0.5], ["Ga", "2g", 0, 0.5, 0.8887]], "relaxed_in": "r²SCAN", "starting_structure": "a calculated one from the Alexandria database"}, "ground_state": {"method": "r²SCAN", "program": "our DFT code", "energy_above_hull_meV_per_atom": 112, "magnetic_order": "none"}, "run_times": {"this_property": ["Our DFT code, r²SCAN single point with Bader charges (10 atoms, 432 k-points): 73 s on 4 vCPUs (Intel Xeon)."]}}